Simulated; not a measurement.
{"formula": "Ag3Ga", "space_group": "P-6m2", "property": "relaxed structure and formation energy", "method": {"name": "r²SCAN", "program": "dft", "known_error": "On alloys and other crystals with few anions or none in our tests, it missed measured formation enthalpies by 0.05 eV per atom and volumes by 1.5% on average. Its competing phases and elements may have used any of our builds. Put on one zero, their energies agreed within 0.13 meV per atom in nine of ten, but about one magnetic run in fifty ended in another state."}, "notes": ["A learned potential took the relaxation's first steps, and DFT finished it. No distortion of lower symmetry was looked for, except any that an order of spins or orbitals brings, so the crystal may be unstable against one.", "The hull is built from a list of measured and predicted phases of these elements, in the same method. Most of those were relaxed by a learned potential and then loosely by DFT, which in a few left the potential's cell as it was.", "In our tests the cohesive energies of 22 transition metals missed by 0.4 eV per atom on average, and a compound carries its elements' errors in proportion.", "The states at the Fermi level are averaged over about 0.1 eV.", "A label such as Ag1 counts that element's sites, in the structure's order.", "The formation energy is relative to fcc Ag and α-Ga.", "The relaxed crystal is itself among the listed phases, one from the Materials Project."], "values": {"formation_energy_eV_per_atom": 0.009, "energy_above_hull_meV_per_atom": 23, "cohesive_energy_eV_per_atom": 2.85, "band_gap_eV": 0.0, "states_at_fermi_level_per_eV_per_atom": 0.23, "unenhanced_sommerfeld_coefficient_mJ_per_K2_per_mol_of_atoms": 0.55, "density_g_per_cm3": 9.59, "volume_Å3_per_atom": 17.03, "magnetic_order": "none", "dimensions_of_bonding": 3, "is_polar": false, "nearest_neighbours_Å": {"Ag–Ga": 2.79, "Ag–Ag": 2.91}, "neighbours": {"Ag1": "12 Ag (6 at 2.91 and 6 at 2.93 Å) [anticuboctahedron]", "Ag2": "3 Ga at 2.79 Å and 9 Ag (3 at 2.91 and 6 at 2.93 Å) [anticuboctahedron]", "Ga": "6 Ag at 2.79 Å and 6 Ga at 2.93 Å [anticuboctahedron]"}, "lowest_mixture_of_other_formulas": [{"formula": "Ag7Ga2", "space_group": "P-62m", "share_of_atoms": 0.964, "formation_energy_eV_per_atom": -0.014, "structure_is_by_analogy": true}, {"formula": "Ga", "share_of_atoms": 0.036}], "energy_above_that_mixture_meV_per_atom": 23}, "structure": {"cell": {"a": 2.93, "c": 9.162}, "sites": [["Ag", "1a", 0, 0, 0], ["Ag", "2h", "1/3", "2/3", 0.2579], ["Ga", "1b", 0, 0, 0.5]], "relaxed_in": "r²SCAN", "before_relaxation": {"source": "a calculated one from the Materials Project", "space_group": "P-6m2", "cell": {"a": 2.938, "c": 9.116}, "sites": [["Ag", "1a", 0, 0, 0], ["Ag", "2h", "1/3", "2/3", 0.2581], ["Ga", "1b", 0, 0, 0.5]]}}, "notes_on_the_results": {"notes": ["Another structure of this formula, one built by analogy with a form of Ag₃Al, in space group R3, lies 23 meV per atom below the crystal. That structure has a formation energy of −0.014 eV per atom and 16.9 Å³ per atom, and is listed with 20 atoms in its primitive cell. On its own mesh of k-points, that structure's gap is zero in r²SCAN.", "No lower state came from starting with parallel spins."]}, "run_times": {"relaxation_and_ground_state": ["r²SCAN single point, 4 runs (4 atoms): from 6 s (192 k-points, spin-polarised) to 9 s (576 k-points, spin-polarised, light settings) on 4 vCPUs (Intel Xeon), summing to 29 s.", "r²SCAN relaxation, 2 runs (4 atoms, 6 steps): 9 s (676 k-points) and 32 s (4,232 k-points) on 4 vCPUs (Intel Xeon 6975P-C).", "r²SCAN single point with band energies (4 atoms, 845 k-points, bands at 226 k-points): 8 s on 4 vCPUs (Intel Xeon 6975P-C).", "Together these used 5.2 vCPU-minutes."]}}